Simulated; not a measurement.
{"formula": "Tl5YF8", "space_group": "I-4", "property": "effective masses", "method": {"name": "r²SCAN without spin–orbit coupling or phonons, as the bare bands' conductivity masses, averaged over each edge's carriers at 300 K", "program": "The DFT code and BoltzTraP2 26.3.1", "known_error": "Without spin–orbit coupling, masses in compounds of Tl, Pb, Bi, Po or At can be far off, and in our tests on two lead chalcogenides were about four times the measured ones or more."}, "notes": ["A carrier's mass is the harmonic mean over directions.", "The distance to the next band is the least at one k-point, among the states within 0.1 eV of the edge.", "Spin–orbit coupling on its heavy atoms can change the masses markedly.", "Coordinates of k are in the reciprocal axes of the conventional cell.", "The remaining notes are on the crystal's structure and ground state.", "The gap of a halide in r²SCAN is typically 25 to 35% too narrow, by our tests.", "With spin–orbit coupling a gap in r²SCAN is usually too narrow, so it needn't be nearer the real one than the gap without."], "structure": {"cell": {"a": 7.783, "c": 8.491}, "sites": [["Tl", "2a", 0, 0, 0], ["Tl", "8g", 0.1084, 0.2622, 0.6255], ["Y", "2c", 0, 0.5, 0.25], ["F", "8g", 0.0607, 0.3375, 0.0289], ["F", "8g", 0.0783, 0.232, 0.3299]], "relaxed_in": "r²SCAN", "starting_structure": "a calculated one from the Alexandria database"}, "values": {"electron_mass_mₑ": 2.3, "electron_masses_by_direction_mₑ": {"in the ab plane": 2.1, "along c": 2.8}, "electron_density_of_states_mass_mₑ": 3.9, "effective_density_of_conduction_states_at_300_K_per_cm3": 1.9e+20, "conduction_bottom_at": "near k = (0, 0, 0.22)", "distance_to_the_next_conduction_band_eV": 0.23, "hole_mass_mₑ": 1.4, "hole_masses_by_direction_mₑ": {"in the ab plane": 1.5, "along c": 1.2}, "hole_density_of_states_mass_mₑ": 1.4, "effective_density_of_valence_states_at_300_K_per_cm3": 4.1e+19, "valence_top_at": "Γ", "distance_to_the_next_valence_band_eV": 0.47}, "ground_state": {"method": "r²SCAN", "program": "dft", "energy_above_hull_meV_per_atom": 24, "magnetic_order": "none"}, "run_times": {"this_property": ["r²SCAN single point with band energies, 2 runs (14 atoms, 32 k-points): 14 s (bands at 1 k-point) and 26 s (bands at 32 k-points) on 4 vCPUs (Intel Xeon).", "r²SCAN single point with band energies, 4 runs (14 atoms, 32 k-points): from 17 s (bands at 201 k-points) to 43 s (bands at 320 k-points) on 16 vCPUs (Intel Xeon), summing to 1.8 min.", "BoltzTraP2, band interpolation and Boltzmann transport (14 atoms, 4 bands, 478 irreducible k-points): 4 s on 4 vCPUs (Intel Xeon).", "Together these used 31 vCPU-minutes."]}}